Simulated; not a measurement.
{"formula": "KNiCoF6", "space_group": "C2", "property": "magnetic ground state among collinear orders", "method": {"name": "r²SCAN+U (U = 2.4 eV on Ni and 2.3 eV on Co)", "program": "dft", "known_error": "On oxides and halides with a U in our tests, it told rightly whether a magnet has a net moment or is an antiferromagnet in 158 of 184, missed measured ordered moments by 0.3 μB on average, and gave an order to 10 of 11 that really have none. Its competing phases and elements may have used any of our builds. Put on one zero, their energies agreed within 0.13 meV per atom in nine of ten, but about one magnetic run in fifty ended in another state."}, "notes": ["The moments are spins alone, and a site's is that within a sphere whose radius is about 0.4 of its atom's shortest bond.", "A label such as F1 counts that element's sites, in the structure's order.", "The crystal's structure is within 0.1 Å of space group P312.", "In our tests on five chlorides and bromides, the gap in r²SCAN with a U was up to 1.5 eV too narrow. We have tested no fluoride, whose gap may be several eV too narrow.", "With a U, an order of the d orbitals can distort a crystal far more than it really does."], "caution": "Some of these results are doubtful; see the notes after them.", "structure": {"cell": {"a": 5.233, "b": 9.112, "c": 5.692, "beta": 90.12}, "sites": [["K", "2a", 0, 0, 0], ["Ni", "2b", 0, 0.6688, 0.5], ["Co", "2b", 0, 0.3337, 0.5], ["F", "4c", 0.1258, 0.4942, 0.6842], ["F", "4c", 0.1751, 0.1899, 0.6854], ["F", "4c", 0.1942, 0.8143, 0.6915]], "relaxed_in": "r²SCAN+U (U = 2.4 eV on Ni and 2.3 eV on Co)", "starting_structure": "a guess, made by putting other elements into another crystal's structure, and relaxing or resizing it with learned potentials"}, "values": {"magnetic_order": "antiferromagnetic", "kind_of_order_is_decided_in_this_method": true, "net_moment_μB_per_formula_unit": 0.0, "site_moments_μB": {"Ni": [1.75, -1.75], "Co": [3.15, -3.15], "F1": [0.08, -0.08], "F3": [0.12, -0.12], "F2": [0.14, -0.14]}, "list_of_orders": [{"order": "the ground state's order (spins opposed in none of the Co–Ni pairs at 3.03 Å, all at 3.05 Å and all of the Ni–Ni pairs at 5.68 Å)", "energy_meV_per_magnetic_atom": -3.1}, {"order": "spins opposed in none of the Co–Ni pairs at 3.03 Å, all at 3.05 Å and none of the Ni–Ni pairs at 5.68 Å", "energy_meV_per_magnetic_atom": -3.1}, {"order": "Co opposed to Ni (spins opposed in all of the Co–Ni pairs at 3.03 Å, all at 3.05 Å and none of the Ni–Ni pairs at 5.68 Å)", "energy_meV_per_magnetic_atom": -0.9}, {"order": "parallel spins", "energy_meV_per_magnetic_atom": 0}]}, "ground_state": {"method": "r²SCAN+U", "program": "dft", "energy_above_hull_meV_per_atom": 34}, "notes_on_the_results": {"notes": ["By their coarse meshes of k-points, the list's energies can be several meV off.", "The crystal's relaxation began in space group P312 with 9 atoms in the primitive cell, and didn't keep that symmetry.", "Spins are parallel out to 3.02 Å, and opposed in all of the Co–Ni pairs at 3.05 Å.", "This is the lowest state found from 16 collinear starts. The list's distances and energies, per Ni or Co atom, are from rougher runs with fewer k-points, on one structure close to the final one. With the two compared states relaxed and with the full k-points, this state lies 3.1 meV per Ni or Co atom below parallel spins. The list leaves out further states.", "The electrons with a U may settle in several states, and this is the lowest that a search found in this cell. The orbitals with a U have less symmetry than the starting structure, and the atoms were free to follow."]}}